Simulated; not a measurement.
{"material": "amorphous SiO₂/largely crystalline HfO₂ with an oxide layer of 75% Ta and 25% Zr", "family": "dipole layers between amorphous silica and largely crystalline hafnia", "design": {"dopant": "Zr", "codopant": "Ta", "share": 75}, "added_cations_1e14_per_cm2": {"Ta": 5.44, "Zr": 1.81}, "method": "Learned potentials made this structure. NEP89 quenched the two films, and PET-MAD relaxed them, and then, with every mass set to 25 u, melted the middle of the stack at 5000 K, held it at 3200 K for 4.5 ps, cooled it to 1400 K in 9 ps and then to 100 K, and relaxed it. r²SCAN at 500 eV (PAW, Γ point, dipole correction) then relaxed it for up to 12 steps, towards 0.12 eV/Å. Atoms tagged 0 stayed where the potentials put them, and those tagged 2 moved as one body. The undoped stacks' and crystalline oxides' values were calculated beforehand in the DFT code, with the same PAW files. A threshold shift is the vacuum step of a blank, which is the same stack with a layer of HfO₂, less this stack's.", "check_against_measurements": "This method missed its check: for six elements, differences between mean shifts were 0.32 V off, where 0.25 was allowed and predicting no change gives 0.44. That supports a large change's direction, and not its size. The other quantities are unchecked. No measured shift was compared for Zr.", "limits": "There is no silicon channel, gate metal or fixed charge, and the layer was put at the interface by hand. The potentials have no explicit long-range electrostatics. PET-MAD's energies favour large dipoles more than r²SCAN's do, so it probably exaggerates differences between layers. The slab's free faces can set its gap. The melt's height is fixed by an assumed volume for each oxide, which the added thickness mostly repeats.", "note": "This is one small glass. Its step scatters from glass to glass by 0.6 to 1.2 V, depending on the layer, so only the mean of many is a prediction. A state's shares are as the DFT code divides it among the atoms, and another division would give other shares.", "zero_of_the_shifts": "The blank only adds HfO₂ to HfO₂, which should shift nothing, yet its vacuum step lies 0.26 ± 0.05 V from that of the stack with no layer, for an unknown cause. So the zero of these shifts is unsure by about that much, and those from the blank were mostly more negative than the measured ones. This layer's mean shift is negative from the blank and positive from the stack with no layer, so the calculation doesn't show which way it moves a threshold.", "threshold_shift_of_all_cells_V": {"mean": -0.092, "standard_error": 0.071, "cells": 126, "mean_from_the_stack_with_no_layer": 0.18}, "r2SCAN": {"vacuum_step_hafnia_less_silica_eV": -1.609, "slab_gap_eV": 3.811, "highest_filled_state_shares": {"O": 0.94, "Si": 0.0, "Hf": 0.04, "Ta": 0.01, "Zr": 0.01}, "lowest_empty_state_shares": {"O": 0.36, "Si": 0.0, "Hf": 0.07, "Ta": 0.55, "Zr": 0.01}, "threshold_shift_V": -0.22, "largest_force_left_eV_per_angstrom": 0.094, "dopants": {"Ta": {"effective_coordination_number": 4.83, "oxygen_bond_angstrom": 1.924, "share_of_its_oxygens_on_Si": 0.41, "share_of_its_oxygens_on_Hf": 0.52}, "Zr": {"effective_coordination_number": 5.31, "oxygen_bond_angstrom": 2.055, "share_of_its_oxygens_on_Si": 0.2, "share_of_its_oxygens_on_Hf": 0.8}}, "Si_O_Si_bridges": 41, "oxygens_on_one_Si": 14, "O_O_bonds": 0}, "structure_from_the_learned_potentials": {"cell_angstrom": [10.5, 10.5, 30.0], "elements": "O O Si O O Si O O O O Si Si O Si O O Si Si Si O Si O O O Si Si O O O O Si Si O O O O Si O O O O O Si O Si Si O Si O O O O Si O O O O O O O O Si O Si Si Si O O Si O O O O O Hf O O O O O O Hf Hf Hf Hf O Hf Hf O O O O O O O Hf O Hf O O O O O O Hf O Hf Hf O O Hf O Hf O O O O O Hf Hf Hf O O Hf O O O Hf O O O Hf Hf O O Hf O O O O Hf Hf O O Ta Ta O O O Ta O O O O O Zr O O O O Zr O O O O O Ta O Ta O Ta", "tags": "100111001101111001110010100101000110100000010100001100010110011111110101211221212111122111112222212112211222112221221111111122221112212212112222111111111111111111111111111", "positions_angstrom": [[1.997, 5.244, 12.052], [4.109, 6.675, 7.591], [1.584, 4.051, 8.115], [0.403, 7.088, 12.942], [7.813, 3.338, 12.118], [2.395, 5.821, 10.588], [2.352, 7.379, 5.838], [8.678, 5.124, 7.732], [3.557, 1.694, 10.54], [8.848, 3.364, 9.808], [1.629, 8.667, 6.559], [7.683, 4.961, 12.356], [9.874, 8.53, 14.783], [1.512, 8.761, 9.738], [6.134, 9.621, 13.259], [1.655, 8.47, 8.185], [7.398, 9.168, 8.648], [0.061, 9.581, 15.833], [9.291, 10.021, 10.903], [5.552, 4.055, 15.025], [3.836, 0.393, 6.416], [2.869, 3.189, 7.647], [7.556, 5.263, 13.939], [0.127, 3.354, 7.95], [7.081, 4.538, 15.301], [7.943, 5.652, 6.368], [7.91, 9.407, 5.548], [0.109, 9.483, 10.12], [6.96, 10.434, 7.727], [9.272, 9.208, 12.304], [5.672, 6.67, 8.011], [6.789, 10.482, 6.107], [5.194, 10.15, 5.866], [2.66, 9.842, 9.995], [3.723, 9.911, 12.558], [5.534, 3.272, 6.773], [10.414, 8.563, 13.235], [0.074, 8.82, 6.071], [6.182, 8.06, 8.707], [6.534, 6.389, 6.68], [7.602, 4.289, 5.495], [2.514, 9.981, 6.164], [3.943, 3.288, 6.417], [5.175, 10.141, 10.429], [9.007, 8.393, 6.273], [5.259, 10.31, 12.089], [3.984, 0.674, 8.022], [2.973, 6.073, 6.585], [8.116, 2.613, 7.398], [3.692, 1.853, 5.662], [9.088, 5.626, 11.927], [1.852, 4.609, 9.638], [9.042, 3.619, 8.246], [3.614, 4.779, 5.763], [7.008, 1.477, 5.462], [3.996, 6.061, 10.572], [8.846, 6.849, 5.721], [3.764, 2.909, 13.128], [6.483, 5.688, 11.557], [8.65, 8.45, 7.872], [5.913, 5.393, 8.979], [3.87, 0.344, 9.663], [9.246, 1.126, 11.183], [9.105, 2.743, 11.288], [4.428, 2.46, 11.708], [5.364, 5.198, 10.501], [1.707, 7.29, 10.409], [5.062, 3.674, 10.866], [7.038, 2.917, 6.232], [7.95, 9.633, 10.082], [1.665, 5.462, 7.336], [5.557, 1.405, 12.226], [0.359, 5.988, 24.531], [10.174, 6.01, 17.057], [10.345, 5.983, 19.205], [7.999, 7.729, 22.523], [5.279, 0.734, 22.718], [9.114, 4.264, 18.966], [8.044, 2.477, 24.477], [3.788, 9.467, 20.844], [0.354, 2.488, 24.536], [2.275, 0.815, 20.436], [2.335, 7.832, 20.442], [1.085, 4.718, 16.405], [5.218, 5.789, 19.224], [0.352, 9.491, 24.538], [6.751, 4.229, 24.104], [5.01, 9.634, 19.201], [8.9, 2.405, 20.731], [4.868, 6.354, 17.224], [2.268, 6.426, 16.431], [6.444, 9.571, 20.86], [7.999, 4.226, 22.519], [8.043, 9.474, 24.483], [5.278, 4.234, 22.714], [1.501, 7.739, 24.109], [0.029, 0.736, 22.72], [7.536, 7.903, 20.412], [2.749, 7.745, 22.522], [10.004, 0.595, 15.582], [3.493, 0.738, 18.879], [7.999, 0.726, 22.524], [5.278, 7.737, 22.716], [6.044, 1.019, 19.315], [2.501, 4.281, 20.383], [0.026, 7.738, 22.722], [4.163, 2.484, 23.003], [6.75, 7.729, 24.107], [0.773, 7.758, 19.056], [3.906, 6.044, 20.762], [1.499, 0.739, 24.112], [8.048, 5.973, 24.477], [9.414, 2.483, 23.006], [3.783, 2.521, 20.809], [5.602, 2.482, 24.531], [2.795, 9.49, 24.482], [3.78, 0.789, 14.881], [9.189, 5.937, 20.913], [7.833, 4.341, 20.479], [6.019, 9.609, 15.314], [4.732, 2.454, 18.772], [1.376, 5.959, 20.636], [1.678, 9.529, 15.869], [7.734, 0.561, 20.3], [2.75, 4.237, 22.518], [2.8, 5.989, 24.472], [2.797, 2.492, 24.48], [9.416, 5.983, 23.005], [5.895, 7.778, 19.177], [8.625, 7.2, 18.769], [1.276, 9.567, 20.656], [9.412, 9.486, 23.009], [6.748, 0.729, 24.109], [9.144, 9.421, 20.959], [5.606, 5.982, 24.528], [4.167, 5.986, 23.0], [6.22, 3.89, 19.32], [0.028, 4.234, 22.72], [10.435, 2.88, 16.982], [6.679, 5.997, 20.66], [1.504, 4.236, 24.107], [4.162, 9.486, 23.007], [5.601, 9.482, 24.535], [2.749, 0.743, 22.525], [3.655, 7.622, 16.828], [2.859, 9.788, 14.224], [3.96, 8.402, 14.935], [3.324, 8.102, 18.667], [8.02, 3.202, 15.531], [10.313, 2.693, 18.911], [8.596, 1.716, 18.274], [7.207, 8.203, 15.681], [0.506, 0.814, 18.948], [0.286, 4.749, 14.571], [10.411, 3.376, 12.014], [8.528, 7.193, 16.752], [4.924, 9.335, 17.079], [9.873, 8.99, 17.153], [1.11, 4.341, 18.615], [3.746, 4.302, 18.808], [10.186, 9.448, 19.15], [7.207, 0.611, 15.944], [7.408, 5.531, 16.518], [1.186, 9.597, 13.285], [8.119, 9.724, 18.889], [1.189, 2.646, 20.422], [4.132, 2.775, 15.087], [2.642, 3.579, 15.713], [0.261, 5.155, 12.769], [4.825, 2.29, 16.819], [8.659, 1.68, 16.385]]}, "structure_after_r2SCAN": {"cell_angstrom": [10.5, 10.5, 30.0], "elements": "O O Si O O Si O O O O Si Si O Si O O Si Si Si O Si O O O Si Si O O O O Si Si O O O O Si O O O O O Si O Si Si O Si O O O O Si O O O O O O O O Si O Si Si Si O O Si O O O O O Hf O O O O O O Hf Hf Hf Hf O Hf Hf O O O O O O O Hf O Hf O O O O O O Hf O Hf Hf O O Hf O Hf O O O O O Hf Hf Hf O O Hf O O O Hf O O O Hf Hf O O Hf O O O O Hf Hf O O Ta Ta O O O Ta O O O O O Zr O O O O Zr O O O O O Ta O Ta O Ta", "tags": "100111001101111001110010100101000110100000010100001100010110011111110101211221212111122111112222212112211222112221221111111122221112212212112222111111111111111111111111111", "positions_angstrom": [[1.946, 5.289, 12.062], [4.109, 6.675, 7.591], [1.584, 4.051, 8.115], [0.31, 7.114, 12.923], [7.764, 3.355, 12.114], [2.349, 5.839, 10.588], [2.352, 7.379, 5.838], [8.678, 5.124, 7.732], [3.462, 1.716, 10.492], [8.827, 3.36, 9.804], [1.629, 8.667, 6.559], [7.618, 4.981, 12.331], [9.69, 8.512, 14.753], [1.463, 8.772, 9.732], [5.977, 9.642, 13.247], [1.655, 8.47, 8.185], [7.398, 9.168, 8.648], [-0.139, 9.579, 15.807], [9.233, 10.032, 10.907], [5.367, 4.084, 14.911], [3.836, 0.393, 6.416], [2.869, 3.189, 7.647], [7.427, 5.333, 13.897], [0.127, 3.354, 7.95], [6.881, 4.582, 15.219], [7.943, 5.652, 6.368], [7.91, 9.407, 5.548], [0.062, 9.486, 10.144], [6.96, 10.434, 7.727], [9.111, 9.179, 12.274], [5.672, 6.67, 8.011], [6.789, 10.482, 6.107], [5.194, 10.15, 5.866], [2.6, 9.863, 9.982], [3.571, 9.964, 12.538], [5.534, 3.272, 6.773], [10.248, 8.559, 13.216], [0.074, 8.82, 6.071], [6.182, 8.06, 8.707], [6.534, 6.389, 6.68], [7.602, 4.289, 5.495], [2.514, 9.981, 6.164], [3.943, 3.288, 6.417], [5.1, 10.173, 10.439], [9.007, 8.393, 6.273], [5.121, 10.347, 12.09], [3.984, 0.674, 8.022], [2.973, 6.073, 6.585], [8.116, 2.613, 7.398], [3.692, 1.853, 5.662], [9.024, 5.634, 11.883], [1.827, 4.613, 9.643], [9.042, 3.619, 8.246], [3.614, 4.779, 5.763], [7.008, 1.477, 5.462], [3.949, 6.069, 10.546], [8.846, 6.849, 5.721], [3.564, 2.989, 13.027], [6.415, 5.692, 11.536], [8.65, 8.45, 7.872], [5.913, 5.393, 8.979], [3.811, 0.36, 9.644], [9.198, 1.131, 11.21], [9.058, 2.75, 11.289], [4.299, 2.497, 11.664], [5.311, 5.199, 10.476], [1.655, 7.304, 10.41], [5.002, 3.673, 10.825], [7.038, 2.917, 6.232], [7.905, 9.67, 10.071], [1.665, 5.462, 7.336], [5.396, 1.444, 12.255], [-0.184, 6.016, 24.465], [9.84, 6.024, 17.015], [9.925, 6.019, 19.179], [7.456, 7.757, 22.456], [4.736, 0.762, 22.651], [8.724, 4.291, 18.915], [7.501, 2.505, 24.411], [3.318, 9.51, 20.782], [-0.189, 2.516, 24.47], [1.805, 0.85, 20.351], [1.901, 7.871, 20.364], [0.82, 4.8, 16.37], [4.768, 5.819, 19.132], [-0.191, 9.519, 24.471], [6.209, 4.257, 24.038], [4.576, 9.68, 19.143], [8.379, 2.424, 20.674], [4.459, 6.44, 17.15], [1.901, 6.536, 16.345], [5.998, 9.59, 20.759], [7.456, 4.254, 22.453], [7.501, 9.502, 24.416], [4.736, 4.262, 22.648], [0.958, 7.767, 24.042], [-0.514, 0.764, 22.654], [7.072, 7.891, 20.344], [2.206, 7.773, 22.455], [9.839, 0.593, 15.5], [3.049, 0.792, 18.803], [7.456, 0.754, 22.458], [4.736, 7.765, 22.65], [5.607, 1.074, 19.263], [2.054, 4.322, 20.31], [-0.516, 7.766, 22.655], [3.62, 2.512, 22.937], [6.207, 7.757, 24.041], [0.371, 7.776, 19.0], [3.432, 6.086, 20.672], [0.956, 0.767, 24.045], [7.506, 6.001, 24.411], [8.872, 2.511, 22.94], [3.3, 2.562, 20.744], [5.06, 2.51, 24.465], [2.252, 9.518, 24.416], [3.428, 0.923, 14.806], [8.689, 5.977, 20.84], [7.381, 4.341, 20.39], [5.761, 9.629, 15.281], [4.301, 2.489, 18.681], [0.909, 5.989, 20.617], [1.486, 9.472, 15.851], [7.28, 0.583, 20.242], [2.207, 4.265, 22.452], [2.257, 6.017, 24.406], [2.254, 2.52, 24.414], [8.874, 6.011, 22.939], [5.448, 7.808, 19.125], [8.252, 7.305, 18.704], [0.814, 9.595, 20.606], [8.87, 9.514, 22.942], [6.205, 0.757, 24.042], [8.652, 9.417, 20.892], [5.063, 6.01, 24.462], [3.624, 6.014, 22.934], [5.781, 3.924, 19.222], [-0.514, 4.262, 22.654], [10.211, 2.898, 16.894], [6.211, 6.002, 20.57], [0.961, 4.264, 24.04], [3.619, 9.514, 22.941], [5.059, 9.51, 24.469], [2.207, 0.771, 22.459], [3.277, 7.746, 16.737], [2.627, 9.872, 14.152], [3.747, 8.496, 14.865], [2.903, 8.209, 18.572], [7.835, 3.255, 15.399], [9.929, 2.743, 18.782], [8.256, 1.821, 18.079], [6.934, 8.222, 15.607], [0.079, 0.84, 18.908], [0.049, 4.787, 14.534], [10.368, 3.379, 12.008], [8.243, 7.23, 16.684], [4.62, 9.413, 17.036], [9.594, 9.03, 17.1], [0.724, 4.415, 18.566], [3.307, 4.33, 18.72], [9.755, 9.468, 19.11], [6.978, 0.645, 15.796], [7.108, 5.565, 16.464], [0.964, 9.664, 13.241], [7.745, 9.867, 18.767], [0.722, 2.699, 20.349], [3.875, 2.892, 14.996], [2.42, 3.772, 15.6], [0.189, 5.169, 12.736], [4.496, 2.36, 16.74], [8.439, 1.703, 16.22]]}, "run_times": ["melt and quench of 2 cells with the learned potential PET-MAD, 64 runs (171 atoms): 2,105 to 7,622 s each on 4 vCPUs (AMD EPYC, Intel Xeon).", "r²SCAN relaxation, 127 runs (171 atoms): 131 to 678 s each on 16 vCPUs (AMD EPYC, Intel Xeon).", "HSE06 single point, 4 runs (171 atoms): 549 to 724 s each on 16 vCPUs (AMD EPYC)."]}